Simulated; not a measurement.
{"formula": "Ba8ZnN2", "space_group": "C2/m", "property": "electric field gradients and quadrupole couplings", "method": {"name": "r²SCAN+rVV10", "program": "dft", "known_error": "These runs use the DFT code's usual PAW data, as the ground state did."}, "notes": ["The gradients are for atoms at rest. Vzz is the tensor's principal value of largest size. A coupling is the size of eQVzz/h, for the isotope's tabulated quadrupole moment Q (Stone, IAEA, INDC(NDS)-0833, 2021). A site's number counts its element's sites in the structure's order.", "The gradients are those of the magnetic state, whose order, uneven filling of the orbitals or slight distortion can give a site a gradient or an asymmetry that the structure's symmetry forbids. Where it makes a site's atoms differ, the largest is given. An NQR line leaves out the hyperfine field of that order, which would split it.", "The remaining notes are on the crystal's structure and ground state.", "r²SCAN+rVV10 can give a metal moments that are too large, or that the real one lacks, and can choose the wrong order."], "caution": "Some of these results are doubtful; see the notes after them.", "values": {"sites": {"Ba1": {"Vzz_1e21_V_per_m2": -17.6, "asymmetry": 0.17, "isotope": "137Ba", "quadrupole_coupling_size_MHz": 100, "highest_NQR_line_MHz": 50.5}, "Ba2": {"Vzz_1e21_V_per_m2": -15.0, "asymmetry": 0.19, "isotope": "137Ba", "quadrupole_coupling_size_MHz": 85.7, "highest_NQR_line_MHz": 43.1}, "Ba3": {"Vzz_1e21_V_per_m2": -16.0, "asymmetry": 0.12, "isotope": "137Ba", "quadrupole_coupling_size_MHz": 91.4, "highest_NQR_line_MHz": 45.8}, "Zn": {"Vzz_1e21_V_per_m2": -2.06, "asymmetry": 0.72, "isotope": "67Zn", "quadrupole_coupling_size_MHz": 6.09, "highest_NQR_line_MHz": 1.69}, "N": {"Vzz_1e21_V_per_m2": 0.15, "asymmetry": 0.26, "Vzz_axis": "at 87° to its shortest bond (to Ba)", "isotope": "14N", "quadrupole_coupling_size_MHz": 0.076, "highest_NQR_line_MHz": 0.062}}}, "structure": {"cell": {"a": 14.442, "b": 10.966, "c": 7.287, "beta": 93.08}, "sites": [["Ba", "4i", 0.1897, 0, 0.2915], ["Ba", "4i", 0.3674, 0, 0.746], ["Ba", "8j", 0.1216, 0.185, 0.7398], ["Zn", "2a", 0, 0, 0], ["N", "4i", 0.2047, 0, 0.6337]], "relaxed_in": "r²SCAN+rVV10", "starting_structure": "a calculated one from the Alexandria database"}, "ground_state": {"method": "r²SCAN+rVV10", "program": "dft", "energy_above_hull_meV_per_atom": 73, "magnetic_order": "antiferromagnetic"}, "notes_on_the_results": {"notes": ["At Ba1, Ba2, Ba3 and Zn, a coarser mesh of k-points may change the gradient by up to a quarter, or by 0.04 × 10²¹ V/m² where it is small.", "The remaining notes are on the crystal's structure and ground state.", "The crystal's relaxation moved far from the starting structure."]}, "run_times": {"this_property": ["r²SCAN+rVV10 single point with electric field gradients (22 atoms, 180 k-points, spin-polarised): 2.7 min on 16 vCPUs (Intel Xeon).", "r²SCAN+rVV10 single point with electric field gradients on a coarser k-mesh as a check (22 atoms, 96 k-points, spin-polarised): 2.7 min on 16 vCPUs (Intel Xeon).", "Together these used 85 vCPU-minutes."]}}